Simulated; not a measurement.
{"material": "amorphous La₀.₉Be₀.₁O₁.₄₅ on 4H-SiC", "family": "amorphous insulators on GaN and silicon carbide", "design": {"channel": "4H-SiC", "host": "La", "guest": "Be", "share": 0.1, "nitrogen": 0}, "what": "one periodic stack of amorphous La₀.₉Be₀.₁O₁.₄₅ and 4H-SiC(0001), with two interfaces", "formula": "Be4La32C120H24O64Si120", "method": "Quenched from the melt with the learned potential PET-MAD, and partly relaxed in r²SCAN with the channel's inner planes held. The barriers use this stack's line-up, HSE06 edges for the channel, and dielectric-dependent PBE0 edges for the vibrating glass. The channel is two mirrored halves, whose backs are capped with hydrogen and face each other across a gap.", "check_against_measurements": {"summary": "Barriers for holes were compared with 18 photoemission values from three groups, mostly of simple oxides on GaN. A change of insulator within one group's values was 0.63 eV off, against 1.03 eV for predicting no change, but among the metal oxides alone it was hardly better than predicting no change. Barriers for electrons failed the same check (1.6 eV off, no better than no change), and oxynitrides, the interface's own dipole and the other properties are unchecked.", "properties": {"barrier for holes": {"bar": "missed, with an error in a change of 0.63 eV, where 0.5 was allowed and predicting no change gives 1.03", "least_change_taken_as_resolved": "0.65 eV"}}, "failed": {"barrier for electrons": "an error in a change of 1.63 eV, against a bar of 0.50 and 1.60 for predicting no change"}}, "known_limit": "Against 12 measured cases on GaN and SiC, ten of this method's conduction edges were within about 0.8 eV, as often high as low. MgO's was about 3 eV too low, and that of an oxide of Al and Ti 1.5 eV too high. So a change in the barrier for electrons between insulators was no better than predicting none.", "caveats": ["By our own rule, a cell is partly crystallised if its cations' strongest Bragg peak is over half a perfect crystal's. Glassy ones have 0.15 to 0.4 of it, and some lie between.", "The hybrid's gaps of these glasses can miss those of real films by about 2 eV either way. Silica's is 9.9 eV against a measured 8.9 (Afanas'ev and Stesmans, 2000), and MgO's barriers on GaN are 2.3 eV for holes and 0.1 for electrons, against a measured 1.2 and 2.8 (Supardan and colleagues, 2019)."], "quench_ps": 13.8, "partly_crystallised": false, "strongest_bragg_peak_of_the_cations": 0.384, "barriers_ev": {"electrons": -0.303, "holes": 2.431}, "r2scan_gap_at_one_k_point_ev": 1.404, "largest_force_left_ev_angstrom": 0.199, "structure_from_learned_potential": {"lattice_angstrom": [[9.228, 5.328, 0.0], [-9.228, 5.328, 0.0], [0.0, 0.0, 46.346]], "sites_fractional": [["Si", 0.0029, 0.5016, 0.5944], ["Si", 0.1638, 0.8363, 0.5922], ["Si", 0.0016, 0.0059, 0.5907], ["Si", 0.175, 0.3351, 0.591], ["Si", 0.3387, 0.6677, 0.591], ["Si", 0.3344, 0.1649, 0.5899], ["Si", 0.5017, 0.4992, 0.5917], ["Si", 0.6688, 0.8393, 0.5914], ["Si", 0.4979, 0.9986, 0.5906], ["Si", 0.6628, 0.3274, 0.5908], ["Si", 0.8334, 0.6693, 0.5942], ["Si", 0.8373, 0.1692, 0.5915], ["C", 0.1676, 0.668, 0.5795], ["C", 0.3319, 0.998, 0.5771], ["C", 0.1701, 0.1679, 0.577], ["C", 0.3376, 0.5018, 0.5773], ["C", 0.5013, 0.8352, 0.5773], ["C", 0.5006, 0.3333, 0.5772], ["C", 0.6683, 0.669, 0.5791], ["C", 0.8348, 0.0032, 0.5772], ["C", 0.6676, 0.1648, 0.5775], ["C", 0.8336, 0.4999, 0.5804], ["C", 0.9974, 0.834, 0.5784], ["C", 0.0051, 0.3371, 0.579], ["Si", 0.1664, 0.6666, 0.5378], ["Si", 0.3327, 0.9992, 0.5367], ["Si", 0.1672, 0.1669, 0.5366], ["Si", 0.3341, 0.5003, 0.5368], ["Si", 0.5002, 0.8337, 0.5368], ["Si", 0.5001, 0.3335, 0.5367], ["Si", 0.6673, 0.6672, 0.5377], ["Si", 0.8333, 0.0005, 0.5369], ["Si", 0.6668, 0.1661, 0.5369], ["Si", 0.8337, 0.5003, 0.538], ["Si", 0.999, 0.833, 0.5374], ["Si", 0.001, 0.3345, 0.5376], ["C", 0.1667, 0.5, 0.5235], ["C", 0.3333, 0.8333, 0.5235], ["C", 0.1667, 1.0, 0.5235], ["C", 0.3333, 0.3333, 0.5235], ["C", 0.5, 0.6667, 0.5235], ["C", 0.5, 0.1667, 0.5235], ["C", 0.6667, 0.5, 0.5235], ["C", 0.8333, 0.8333, 0.5235], ["C", 0.6667, 1.0, 0.5235], ["C", 0.8333, 0.3333, 0.5235], ["C", 0.0, 0.6667, 0.5235], ["C", 0.0, 0.1667, 0.5235], ["Si", 0.1667, 0.5, 0.4826], ["Si", 0.3333, 0.8333, 0.4826], ["Si", 0.1667, 1.0, 0.4826], ["Si", 0.3333, 0.3333, 0.4826], ["Si", 0.5, 0.6667, 0.4826], ["Si", 0.5, 0.1667, 0.4826], ["Si", 0.6667, 0.5, 0.4826], ["Si", 0.8333, 0.8333, 0.4826], ["Si", 0.6667, 1.0, 0.4826], ["Si", 0.8333, 0.3333, 0.4826], ["Si", 0.0, 0.6667, 0.4826], ["Si", 0.0, 0.1667, 0.4826], ["C", 0.1667, 0.6667, 0.469], ["C", 0.3333, 0.0, 0.469], ["C", 0.1667, 0.1667, 0.469], ["C", 0.3333, 0.5, 0.469], ["C", 0.5, 0.8333, 0.469], ["C", 0.5, 0.3333, 0.469], ["C", 0.6667, 0.6667, 0.469], ["C", 0.8333, 0.0, 0.469], ["C", 0.6667, 0.1667, 0.469], ["C", 0.8333, 0.5, 0.469], ["C", 0.0, 0.8333, 0.469], ["C", 0.0, 0.3333, 0.469], ["Si", 0.1667, 0.6667, 0.4283], ["Si", 0.3333, 0.0, 0.4283], ["Si", 0.1667, 0.1667, 0.4283], ["Si", 0.3333, 0.5, 0.4283], ["Si", 0.5, 0.8333, 0.4283], ["Si", 0.5, 0.3333, 0.4283], ["Si", 0.6667, 0.6667, 0.4283], ["Si", 0.8333, 0.0, 0.4283], ["Si", 0.6667, 0.1667, 0.4283], ["Si", 0.8333, 0.5, 0.4283], ["Si", 0.0, 0.8333, 0.4283], ["Si", 0.0, 0.3333, 0.4283], ["C", 1.0, 0.5, 0.4148], ["C", 0.1667, 0.8333, 0.4148], ["C", 0.0, 0.0, 0.4148], ["C", 0.1667, 0.3333, 0.4148], ["C", 0.3333, 0.6667, 0.4148], ["C", 0.3333, 0.1667, 0.4148], ["C", 0.5, 0.5, 0.4148], ["C", 0.6667, 0.8333, 0.4148], ["C", 0.5, 1.0, 0.4148], ["C", 0.6667, 0.3333, 0.4148], ["C", 0.8333, 0.6667, 0.4148], ["C", 0.8333, 0.1667, 0.4148], ["Si", 1.0, 0.5, 0.374], ["Si", 0.1667, 0.8333, 0.374], ["Si", 0.0, 0.0, 0.374], ["Si", 0.1667, 0.3333, 0.374], ["Si", 0.3333, 0.6667, 0.374], ["Si", 0.3333, 0.1667, 0.374], ["Si", 0.5, 0.5, 0.374], ["Si", 0.6667, 0.8333, 0.374], ["Si", 0.5, 1.0, 0.374], ["Si", 0.6667, 0.3333, 0.374], ["Si", 0.8333, 0.6667, 0.374], ["Si", 0.8333, 0.1667, 0.374], ["C", 0.1667, 0.6667, 0.3604], ["C", 0.3333, 0.0, 0.3604], ["C", 0.1667, 0.1667, 0.3604], ["C", 0.3333, 0.5, 0.3604], ["C", 0.5, 0.8333, 0.3604], ["C", 0.5, 0.3333, 0.3604], ["C", 0.6667, 0.6667, 0.3604], ["C", 0.8333, 0.0, 0.3604], ["C", 0.6667, 0.1667, 0.3604], ["C", 0.8333, 0.5, 0.3604], ["C", 0.0, 0.8333, 0.3604], ["C", 0.0, 0.3333, 0.3604], ["H", 0.1667, 0.6667, 0.3373], ["H", 0.3333, 0.0, 0.3373], ["H", 0.1667, 0.1667, 0.3373], ["H", 0.3333, 0.5, 0.3373], ["H", 0.5, 0.8333, 0.3373], ["H", 0.5, 0.3333, 0.3373], ["H", 0.6667, 0.6667, 0.3373], ["H", 0.8333, 0.0, 0.3373], ["H", 0.6667, 0.1667, 0.3373], ["H", 0.8333, 0.5, 0.3373], ["H", 0.0, 0.8333, 0.3373], ["H", 0.0, 0.3333, 0.3373], ["Si", 0.0017, 0.502, 0.9985], ["Si", 0.1645, 0.8314, 0.0007], ["Si", 0.9967, 0.0044, 0.0029], ["Si", 0.1646, 0.3319, 0.0016], ["Si", 0.3333, 0.6592, 0.9999], ["Si", 0.3222, 0.1582, 0.0005], ["Si", 0.4923, 0.4916, 0.0004], ["Si", 0.6662, 0.8365, 0.9996], ["Si", 0.4944, 0.9965, 0.9983], ["Si", 0.6634, 0.3321, 0.9993], ["Si", 0.831, 0.6673, 0.997], ["Si", 0.8371, 0.1699, 0.0001], ["C", 0.1681, 0.6657, 0.0131], ["C", 0.331, 0.9971, 0.0138], ["C", 0.164, 0.1671, 0.0155], ["C", 0.3311, 0.4961, 0.0148], ["C", 0.4969, 0.8312, 0.0127], ["C", 0.4949, 0.3273, 0.0133], ["C", 0.663, 0.6643, 0.0117], ["C", 0.829, 0.0006, 0.0148], ["C", 0.665, 0.1646, 0.012], ["C", 0.8324, 0.5012, 0.012], ["C", 0.9964, 0.833, 0.0128], ["C", 0.9998, 0.3358, 0.0139], ["Si", 0.167, 0.6663, 0.0541], ["Si", 0.3333, 0.9995, 0.0544], ["Si", 0.1666, 0.1671, 0.0553], ["Si", 0.333, 0.4995, 0.0549], ["Si", 0.4993, 0.8331, 0.0539], ["Si", 0.4992, 0.3322, 0.0542], ["Si", 0.6664, 0.6662, 0.0535], ["Si", 0.8321, 0.0001, 0.0549], ["Si", 0.6663, 0.1662, 0.0536], ["Si", 0.8333, 0.5006, 0.0534], ["Si", 0.9989, 0.8326, 0.0541], ["Si", 0.9998, 0.3341, 0.0544], ["C", 0.1667, 0.5, 0.0678], ["C", 0.3333, 0.8333, 0.0678], ["C", 0.1667, 1.0, 0.0678], ["C", 0.3333, 0.3333, 0.0678], ["C", 0.5, 0.6667, 0.0678], ["C", 0.5, 0.1667, 0.0678], ["C", 0.6667, 0.5, 0.0678], ["C", 0.8333, 0.8333, 0.0678], ["C", 0.6667, 1.0, 0.0678], ["C", 0.8333, 0.3333, 0.0678], ["C", 0.0, 0.6667, 0.0678], ["C", 0.0, 0.1667, 0.0678], ["Si", 0.1667, 0.5, 0.1087], ["Si", 0.3333, 0.8333, 0.1087], ["Si", 0.1667, 1.0, 0.1087], ["Si", 0.3333, 0.3333, 0.1087], ["Si", 0.5, 0.6667, 0.1087], ["Si", 0.5, 0.1667, 0.1087], ["Si", 0.6667, 0.5, 0.1087], ["Si", 0.8333, 0.8333, 0.1087], ["Si", 0.6667, 1.0, 0.1087], ["Si", 0.8333, 0.3333, 0.1087], ["Si", 0.0, 0.6667, 0.1087], ["Si", 0.0, 0.1667, 0.1087], ["C", 0.1667, 0.6667, 0.1223], ["C", 0.3333, 0.0, 0.1223], ["C", 0.1667, 0.1667, 0.1223], ["C", 0.3333, 0.5, 0.1223], ["C", 0.5, 0.8333, 0.1223], ["C", 0.5, 0.3333, 0.1223], ["C", 0.6667, 0.6667, 0.1223], ["C", 0.8333, 0.0, 0.1223], ["C", 0.6667, 0.1667, 0.1223], ["C", 0.8333, 0.5, 0.1223], ["C", 0.0, 0.8333, 0.1223], ["C", 0.0, 0.3333, 0.1223], ["Si", 0.1667, 0.6667, 0.163], ["Si", 0.3333, 0.0, 0.163], ["Si", 0.1667, 0.1667, 0.163], ["Si", 0.3333, 0.5, 0.163], ["Si", 0.5, 0.8333, 0.163], ["Si", 0.5, 0.3333, 0.163], ["Si", 0.6667, 0.6667, 0.163], ["Si", 0.8333, 0.0, 0.163], ["Si", 0.6667, 0.1667, 0.163], ["Si", 0.8333, 0.5, 0.163], ["Si", 0.0, 0.8333, 0.163], ["Si", 0.0, 0.3333, 0.163], ["C", 1.0, 0.5, 0.1764], ["C", 0.1667, 0.8333, 0.1764], ["C", 0.0, 0.0, 0.1764], ["C", 0.1667, 0.3333, 0.1764], ["C", 0.3333, 0.6667, 0.1764], ["C", 0.3333, 0.1667, 0.1764], ["C", 0.5, 0.5, 0.1764], ["C", 0.6667, 0.8333, 0.1764], ["C", 0.5, 1.0, 0.1764], ["C", 0.6667, 0.3333, 0.1764], ["C", 0.8333, 0.6667, 0.1764], ["C", 0.8333, 0.1667, 0.1764], ["Si", 1.0, 0.5, 0.2173], ["Si", 0.1667, 0.8333, 0.2173], ["Si", 0.0, 0.0, 0.2173], ["Si", 0.1667, 0.3333, 0.2173], ["Si", 0.3333, 0.6667, 0.2173], ["Si", 0.3333, 0.1667, 0.2173], ["Si", 0.5, 0.5, 0.2173], ["Si", 0.6667, 0.8333, 0.2173], ["Si", 0.5, 1.0, 0.2173], ["Si", 0.6667, 0.3333, 0.2173], ["Si", 0.8333, 0.6667, 0.2173], ["Si", 0.8333, 0.1667, 0.2173], ["C", 0.1667, 0.6667, 0.2309], ["C", 0.3333, 0.0, 0.2309], ["C", 0.1667, 0.1667, 0.2309], ["C", 0.3333, 0.5, 0.2309], ["C", 0.5, 0.8333, 0.2309], ["C", 0.5, 0.3333, 0.2309], ["C", 0.6667, 0.6667, 0.2309], ["C", 0.8333, 0.0, 0.2309], ["C", 0.6667, 0.1667, 0.2309], ["C", 0.8333, 0.5, 0.2309], ["C", 0.0, 0.8333, 0.2309], ["C", 0.0, 0.3333, 0.2309], ["H", 0.1667, 0.6667, 0.254], ["H", 0.3333, 0.0, 0.254], ["H", 0.1667, 0.1667, 0.254], ["H", 0.3333, 0.5, 0.254], ["H", 0.5, 0.8333, 0.254], ["H", 0.5, 0.3333, 0.254], ["H", 0.6667, 0.6667, 0.254], ["H", 0.8333, 0.0, 0.254], ["H", 0.6667, 0.1667, 0.254], ["H", 0.8333, 0.5, 0.254], ["H", 0.0, 0.8333, 0.254], ["H", 0.0, 0.3333, 0.254], ["La", 0.6719, 0.043, 0.6618], ["O", 0.7485, 0.8791, 0.6822], ["La", 0.2988, 0.5678, 0.7334], ["O", 0.1531, 0.3709, 0.847], ["O", 0.254, 0.7579, 0.7448], ["O", 0.4061, 0.236, 0.8786], ["La", 0.6441, 0.2975, 0.86], ["O", 0.3357, 0.6304, 0.9645], ["O", 0.637, 0.2975, 0.6261], ["O", 0.8077, 0.0608, 0.7289], ["La", 0.0422, 0.3246, 0.6602], ["La", 0.0926, 0.1436, 0.7331], ["O", 0.1201, 0.1677, 0.6837], ["O", 0.8649, 0.1796, 0.9647], ["Be", 0.0183, 0.1828, 0.9524], ["La", 0.2392, 0.7372, 0.6585], ["O", 0.4552, 0.8547, 0.6865], ["O", 0.0157, 0.6796, 0.8997], ["O", 0.8242, 0.2878, 0.6835], ["La", 0.681, 0.0415, 0.9309], ["O", 0.2847, 0.7695, 0.8525], ["La", 0.9868, 0.8838, 0.8056], ["O", 0.23, 0.9638, 0.8067], ["La", 0.4133, 0.0133, 0.7163], ["O", 0.4887, 0.1645, 0.673], ["O", 0.4902, 0.0071, 0.6264], ["Be", 0.8121, 0.9371, 0.7117], ["O", 0.9972, 0.0327, 0.9683], ["O", 0.292, 0.5764, 0.7887], ["O", 0.0107, 0.5118, 0.9634], ["La", 0.0892, 0.3433, 0.7968], ["O", 0.8764, 0.5506, 0.7167], ["O", 0.8511, 0.2677, 0.7864], ["O", 0.6723, 0.8514, 0.9644], ["O", 0.1964, 0.3351, 0.6259], ["O", 0.52, 0.0686, 0.8456], ["O", 0.344, 0.4774, 0.9171], ["La", 0.4345, 0.2016, 0.7806], ["O", 0.5643, 0.8373, 0.8085], ["O", 0.0059, 0.5034, 0.6307], ["La", 0.5832, 0.6609, 0.9317], ["O", 0.6705, 0.5279, 0.9014], ["O", 0.3562, 0.6714, 0.626], ["O", 0.2732, 0.9773, 0.9116], ["O", 0.7631, 0.9326, 0.8855], ["O", 0.1544, 0.8431, 0.6274], ["La", 0.0606, 0.9266, 0.9344], ["O", 0.0245, 0.9704, 0.8541], ["O", 0.5728, 0.6514, 0.8534], ["O", 0.7596, 0.7126, 0.7766], ["O", 0.8429, 0.1758, 0.6267], ["La", 0.0519, 0.7767, 0.7337], ["O", 0.4901, 0.8159, 0.9112], ["La", 0.2724, 0.9942, 0.8605], ["La", 0.969, 0.1599, 0.8741], ["O", 0.6084, 0.3049, 0.7432], ["O", 0.1637, 0.3287, 0.9657], ["Be", 0.4828, 0.1465, 0.6384], ["La", 0.3771, 0.4281, 0.8687], ["La", 0.9853, 0.8967, 0.662], ["La", 0.4512, 0.2321, 0.93], ["O", 0.5022, 0.4912, 0.6271], ["La", 0.8133, 0.7316, 0.8714], ["La", 0.2707, 0.76, 0.9305], ["La", 0.7653, 0.459, 0.6616], ["O", 0.1666, 0.862, 0.692], ["O", 0.9962, 0.0917, 0.7861], ["O", 0.657, 0.3327, 0.9641], ["O", 0.8338, 0.6708, 0.6303], ["La", 0.8364, 0.3187, 0.7338], ["O", 0.6671, 0.854, 0.6264], ["O", 0.8838, 0.3416, 0.8728], ["O", 0.5856, 0.5028, 0.6855], ["O", 0.1601, 0.8287, 0.9654], ["O", 0.0226, 0.1466, 0.9192], ["O", 0.2508, 0.0584, 0.7444], ["La", 0.0538, 0.5703, 0.8582], ["O", 0.915, 0.6599, 0.8365], ["O", 0.0844, 0.3663, 0.7429], ["O", 0.9313, 0.8997, 0.7204], ["La", 0.3558, 0.3032, 0.6625], ["O", 0.007, 0.0258, 0.6253], ["La", 0.73, 0.0204, 0.7782], ["La", 0.5346, 0.5958, 0.8009], ["La", 0.3394, 0.8188, 0.7944], ["O", 0.4859, 0.9898, 0.9628], ["O", 0.4271, 0.4462, 0.7556], ["La", 0.6538, 0.5364, 0.7336], ["O", 0.5099, 0.0228, 0.7676], ["O", 0.4904, 0.3664, 0.8205], ["O", 0.8308, 0.6736, 0.9611], ["O", 0.268, 0.5184, 0.6836], ["O", 0.4626, 0.4718, 0.9651], ["O", 0.6429, 0.2193, 0.9087], ["Be", 0.3041, 0.4606, 0.9508], ["La", 0.5396, 0.8603, 0.8602], ["O", 0.3492, 0.1598, 0.6253], ["La", 0.5367, 0.6764, 0.6602], ["La", 0.839, 0.4753, 0.9298], ["O", 0.2917, 0.1346, 0.966]]}, "structure_after_r2scan": {"lattice_angstrom": [[9.228, 5.328, 0.0], [-9.228, 5.328, 0.0], [0.0, 0.0, 46.346]], "sites_fractional": [["Si", 0.0019, 0.4997, 0.5943], ["Si", 0.1637, 0.8353, 0.5921], ["Si", 0.0007, 0.0049, 0.5905], ["Si", 0.1744, 0.3337, 0.5907], ["Si", 0.3385, 0.6667, 0.5906], ["Si", 0.3336, 0.1639, 0.5896], ["Si", 0.5005, 0.498, 0.5914], ["Si", 0.6676, 0.8377, 0.5911], ["Si", 0.4976, 0.9979, 0.5901], ["Si", 0.6614, 0.3262, 0.5907], ["Si", 0.8326, 0.668, 0.5942], ["Si", 0.8352, 0.1671, 0.591], ["C", 0.1671, 0.6669, 0.5796], ["C", 0.3314, 0.9972, 0.577], ["C", 0.1692, 0.1667, 0.5768], ["C", 0.3365, 0.5007, 0.5771], ["C", 0.5006, 0.8342, 0.577], ["C", 0.4999, 0.3325, 0.5771], ["C", 0.6676, 0.6677, 0.5791], ["C", 0.8338, 0.0016, 0.5771], ["C", 0.667, 0.1645, 0.5772], ["C", 0.8328, 0.4987, 0.5806], ["C", 0.9972, 0.8332, 0.5786], ["C", 0.0041, 0.3354, 0.579], ["Si", 0.1663, 0.6664, 0.5378], ["Si", 0.3325, 0.999, 0.5367], ["Si", 0.1671, 0.1666, 0.5366], ["Si", 0.334, 0.5001, 0.5368], ["Si", 0.5001, 0.8336, 0.5367], ["Si", 0.4999, 0.3334, 0.5367], ["Si", 0.6672, 0.6669, 0.5377], ["Si", 0.8331, 0.0001, 0.5368], ["Si", 0.6667, 0.166, 0.5368], ["Si", 0.8334, 0.5, 0.5381], ["Si", 0.9989, 0.8329, 0.5375], ["Si", 0.0009, 0.3342, 0.5376], ["C", 0.1667, 0.5, 0.5235], ["C", 0.3333, 0.8333, 0.5235], ["C", 0.1667, 1.0, 0.5235], ["C", 0.3333, 0.3333, 0.5235], ["C", 0.5, 0.6667, 0.5235], ["C", 0.5, 0.1667, 0.5235], ["C", 0.6667, 0.5, 0.5235], ["C", 0.8333, 0.8333, 0.5235], ["C", 0.6667, 1.0, 0.5235], ["C", 0.8333, 0.3333, 0.5235], ["C", 0.0, 0.6667, 0.5235], ["C", 0.0, 0.1667, 0.5235], ["Si", 0.1667, 0.5, 0.4826], ["Si", 0.3333, 0.8333, 0.4826], ["Si", 0.1667, 1.0, 0.4826], ["Si", 0.3333, 0.3333, 0.4826], ["Si", 0.5, 0.6667, 0.4826], ["Si", 0.5, 0.1667, 0.4826], ["Si", 0.6667, 0.5, 0.4826], ["Si", 0.8333, 0.8333, 0.4826], ["Si", 0.6667, 1.0, 0.4826], ["Si", 0.8333, 0.3333, 0.4826], ["Si", 0.0, 0.6667, 0.4826], ["Si", 0.0, 0.1667, 0.4826], ["C", 0.1667, 0.6667, 0.469], ["C", 0.3333, 0.0, 0.469], ["C", 0.1667, 0.1667, 0.469], ["C", 0.3333, 0.5, 0.469], ["C", 0.5, 0.8333, 0.469], ["C", 0.5, 0.3333, 0.469], ["C", 0.6667, 0.6667, 0.469], ["C", 0.8333, 0.0, 0.469], ["C", 0.6667, 0.1667, 0.469], ["C", 0.8333, 0.5, 0.469], ["C", 0.0, 0.8333, 0.469], ["C", 0.0, 0.3333, 0.469], ["Si", 0.1667, 0.6667, 0.4283], ["Si", 0.3333, 0.0, 0.4283], ["Si", 0.1667, 0.1667, 0.4283], ["Si", 0.3333, 0.5, 0.4283], ["Si", 0.5, 0.8333, 0.4283], ["Si", 0.5, 0.3333, 0.4283], ["Si", 0.6667, 0.6667, 0.4283], ["Si", 0.8333, 0.0, 0.4283], ["Si", 0.6667, 0.1667, 0.4283], ["Si", 0.8333, 0.5, 0.4283], ["Si", 0.0, 0.8333, 0.4283], ["Si", 0.0, 0.3333, 0.4283], ["C", 1.0, 0.5, 0.4148], ["C", 0.1667, 0.8333, 0.4148], ["C", 0.0, 0.0, 0.4148], ["C", 0.1667, 0.3333, 0.4148], ["C", 0.3333, 0.6667, 0.4148], ["C", 0.3333, 0.1667, 0.4148], ["C", 0.5, 0.5, 0.4148], ["C", 0.6667, 0.8333, 0.4148], ["C", 0.5, 1.0, 0.4148], ["C", 0.6667, 0.3333, 0.4148], ["C", 0.8333, 0.6667, 0.4148], ["C", 0.8333, 0.1667, 0.4148], ["Si", 1.0, 0.5, 0.374], ["Si", 0.1667, 0.8333, 0.374], ["Si", 0.0, 0.0, 0.374], ["Si", 0.1667, 0.3333, 0.374], ["Si", 0.3333, 0.6667, 0.374], ["Si", 0.3333, 0.1667, 0.374], ["Si", 0.5, 0.5, 0.374], ["Si", 0.6667, 0.8333, 0.374], ["Si", 0.5, 1.0, 0.374], ["Si", 0.6667, 0.3333, 0.374], ["Si", 0.8333, 0.6667, 0.374], ["Si", 0.8333, 0.1667, 0.374], ["C", 0.1667, 0.6667, 0.3604], ["C", 0.3333, 0.0, 0.3604], ["C", 0.1667, 0.1667, 0.3604], ["C", 0.3333, 0.5, 0.3604], ["C", 0.5, 0.8333, 0.3604], ["C", 0.5, 0.3333, 0.3604], ["C", 0.6667, 0.6667, 0.3604], ["C", 0.8333, 0.0, 0.3604], ["C", 0.6667, 0.1667, 0.3604], ["C", 0.8333, 0.5, 0.3604], ["C", 0.0, 0.8333, 0.3604], ["C", 0.0, 0.3333, 0.3604], ["H", 0.1667, 0.6667, 0.3373], ["H", 0.3333, 0.0, 0.3373], ["H", 0.1667, 0.1667, 0.3373], ["H", 0.3333, 0.5, 0.3373], ["H", 0.5, 0.8333, 0.3373], ["H", 0.5, 0.3333, 0.3373], ["H", 0.6667, 0.6667, 0.3373], ["H", 0.8333, 0.0, 0.3373], ["H", 0.6667, 0.1667, 0.3373], ["H", 0.8333, 0.5, 0.3373], ["H", 0.0, 0.8333, 0.3373], ["H", 0.0, 0.3333, 0.3373], ["Si", 0.0032, 0.5018, 0.9989], ["Si", 0.1682, 0.8308, 0.0005], ["Si", 0.9978, 0.0064, 0.0024], ["Si", 0.1647, 0.3325, 0.0018], ["Si", 0.334, 0.6609, 0.0006], ["Si", 0.3241, 0.1597, 0.9997], ["Si", 0.4919, 0.4922, 0.0006], ["Si", 0.6673, 0.8363, 0.9999], ["Si", 0.4992, 0.9998, 0.9978], ["Si", 0.6627, 0.3316, 0.9997], ["Si", 0.8323, 0.668, 0.9972], ["Si", 0.837, 0.1708, 0.0007], ["C", 0.1684, 0.6655, 0.0136], ["C", 0.3335, 0.9985, 0.0132], ["C", 0.1657, 0.1678, 0.0151], ["C", 0.3311, 0.4968, 0.0151], ["C", 0.4987, 0.8331, 0.0125], ["C", 0.4951, 0.3281, 0.0132], ["C", 0.664, 0.6645, 0.0117], ["C", 0.8302, 0.0009, 0.0147], ["C", 0.6662, 0.1661, 0.0125], ["C", 0.8329, 0.5012, 0.0118], ["C", 0.9992, 0.8347, 0.0121], ["C", 0.0005, 0.336, 0.0142], ["Si", 0.1671, 0.6662, 0.0542], ["Si", 0.3339, 0.9998, 0.054], ["Si", 0.167, 0.1672, 0.055], ["Si", 0.3327, 0.4993, 0.055], ["Si", 0.4996, 0.8336, 0.0538], ["Si", 0.4988, 0.332, 0.0541], ["Si", 0.6663, 0.666, 0.0536], ["Si", 0.8323, 0.0001, 0.0548], ["Si", 0.6663, 0.1662, 0.0538], ["Si", 0.8333, 0.5004, 0.0534], ["Si", 0.9995, 0.8331, 0.0538], ["Si", 0.0, 0.3341, 0.0546], ["C", 0.1667, 0.5, 0.0678], ["C", 0.3333, 0.8333, 0.0678], ["C", 0.1667, 1.0, 0.0678], ["C", 0.3333, 0.3333, 0.0678], ["C", 0.5, 0.6667, 0.0678], ["C", 0.5, 0.1667, 0.0678], ["C", 0.6667, 0.5, 0.0678], ["C", 0.8333, 0.8333, 0.0678], ["C", 0.6667, 1.0, 0.0678], ["C", 0.8333, 0.3333, 0.0678], ["C", 0.0, 0.6667, 0.0678], ["C", 0.0, 0.1667, 0.0678], ["Si", 0.1667, 0.5, 0.1087], ["Si", 0.3333, 0.8333, 0.1087], ["Si", 0.1667, 1.0, 0.1087], ["Si", 0.3333, 0.3333, 0.1087], ["Si", 0.5, 0.6667, 0.1087], ["Si", 0.5, 0.1667, 0.1087], ["Si", 0.6667, 0.5, 0.1087], ["Si", 0.8333, 0.8333, 0.1087], ["Si", 0.6667, 1.0, 0.1087], ["Si", 0.8333, 0.3333, 0.1087], ["Si", 0.0, 0.6667, 0.1087], ["Si", 0.0, 0.1667, 0.1087], ["C", 0.1667, 0.6667, 0.1223], ["C", 0.3333, 0.0, 0.1223], ["C", 0.1667, 0.1667, 0.1223], ["C", 0.3333, 0.5, 0.1223], ["C", 0.5, 0.8333, 0.1223], ["C", 0.5, 0.3333, 0.1223], ["C", 0.6667, 0.6667, 0.1223], ["C", 0.8333, 0.0, 0.1223], ["C", 0.6667, 0.1667, 0.1223], ["C", 0.8333, 0.5, 0.1223], ["C", 0.0, 0.8333, 0.1223], ["C", 0.0, 0.3333, 0.1223], ["Si", 0.1667, 0.6667, 0.163], ["Si", 0.3333, 0.0, 0.163], ["Si", 0.1667, 0.1667, 0.163], ["Si", 0.3333, 0.5, 0.163], ["Si", 0.5, 0.8333, 0.163], ["Si", 0.5, 0.3333, 0.163], ["Si", 0.6667, 0.6667, 0.163], ["Si", 0.8333, 0.0, 0.163], ["Si", 0.6667, 0.1667, 0.163], ["Si", 0.8333, 0.5, 0.163], ["Si", 0.0, 0.8333, 0.163], ["Si", 0.0, 0.3333, 0.163], ["C", 1.0, 0.5, 0.1764], ["C", 0.1667, 0.8333, 0.1764], ["C", 0.0, 0.0, 0.1764], ["C", 0.1667, 0.3333, 0.1764], ["C", 0.3333, 0.6667, 0.1764], ["C", 0.3333, 0.1667, 0.1764], ["C", 0.5, 0.5, 0.1764], ["C", 0.6667, 0.8333, 0.1764], ["C", 0.5, 1.0, 0.1764], ["C", 0.6667, 0.3333, 0.1764], ["C", 0.8333, 0.6667, 0.1764], ["C", 0.8333, 0.1667, 0.1764], ["Si", 1.0, 0.5, 0.2173], ["Si", 0.1667, 0.8333, 0.2173], ["Si", 0.0, 0.0, 0.2173], ["Si", 0.1667, 0.3333, 0.2173], ["Si", 0.3333, 0.6667, 0.2173], ["Si", 0.3333, 0.1667, 0.2173], ["Si", 0.5, 0.5, 0.2173], ["Si", 0.6667, 0.8333, 0.2173], ["Si", 0.5, 1.0, 0.2173], ["Si", 0.6667, 0.3333, 0.2173], ["Si", 0.8333, 0.6667, 0.2173], ["Si", 0.8333, 0.1667, 0.2173], ["C", 0.1667, 0.6667, 0.2309], ["C", 0.3333, 0.0, 0.2309], ["C", 0.1667, 0.1667, 0.2309], ["C", 0.3333, 0.5, 0.2309], ["C", 0.5, 0.8333, 0.2309], ["C", 0.5, 0.3333, 0.2309], ["C", 0.6667, 0.6667, 0.2309], ["C", 0.8333, 0.0, 0.2309], ["C", 0.6667, 0.1667, 0.2309], ["C", 0.8333, 0.5, 0.2309], ["C", 0.0, 0.8333, 0.2309], ["C", 0.0, 0.3333, 0.2309], ["H", 0.1667, 0.6667, 0.254], ["H", 0.3333, 0.0, 0.254], ["H", 0.1667, 0.1667, 0.254], ["H", 0.3333, 0.5, 0.254], ["H", 0.5, 0.8333, 0.254], ["H", 0.5, 0.3333, 0.254], ["H", 0.6667, 0.6667, 0.254], ["H", 0.8333, 0.0, 0.254], ["H", 0.6667, 0.1667, 0.254], ["H", 0.8333, 0.5, 0.254], ["H", 0.0, 0.8333, 0.254], ["H", 0.0, 0.3333, 0.254], ["La", 0.6672, 0.0363, 0.661], ["O", 0.7531, 0.8727, 0.6808], ["La", 0.2778, 0.5496, 0.7334], ["O", 0.1824, 0.3254, 0.8476], ["O", 0.2375, 0.738, 0.746], ["O", 0.4237, 0.2181, 0.8792], ["La", 0.6551, 0.28, 0.8538], ["O", 0.3365, 0.6328, 0.9653], ["O", 0.6338, 0.2957, 0.6261], ["O", 0.7957, 0.0498, 0.7266], ["La", 0.0366, 0.3103, 0.6592], ["La", 0.0893, 0.1334, 0.7347], ["O", 0.1223, 0.1597, 0.6849], ["O", 0.8641, 0.1829, 0.9654], ["Be", 0.0157, 0.1886, 0.9526], ["La", 0.2287, 0.7195, 0.6578], ["O", 0.4489, 0.8431, 0.6856], ["O", 0.0145, 0.6419, 0.899], ["O", 0.8198, 0.2789, 0.6824], ["La", 0.7093, 0.0325, 0.9295], ["O", 0.2871, 0.7612, 0.8526], ["La", 0.9772, 0.8652, 0.8054], ["O", 0.2179, 0.9373, 0.8062], ["La", 0.4042, 0.0005, 0.7148], ["O", 0.4838, 0.1557, 0.6728], ["O", 0.4904, 0.0061, 0.6258], ["Be", 0.81, 0.93, 0.7105], ["O", 0.9981, 0.0363, 0.9676], ["O", 0.2528, 0.5481, 0.7939], ["O", 0.0142, 0.5111, 0.9637], ["La", 0.0481, 0.3177, 0.801], ["O", 0.8719, 0.54, 0.7158], ["O", 0.8132, 0.2291, 0.7831], ["O", 0.6765, 0.8491, 0.9645], ["O", 0.1962, 0.3333, 0.6257], ["O", 0.5159, 0.0549, 0.8389], ["O", 0.3357, 0.489, 0.9178], ["La", 0.4479, 0.1704, 0.7823], ["O", 0.5524, 0.8097, 0.8075], ["O", 0.0046, 0.4994, 0.6308], ["La", 0.5828, 0.6558, 0.9329], ["O", 0.671, 0.5277, 0.903], ["O", 0.3561, 0.6691, 0.6258], ["O", 0.2632, 0.9514, 0.9103], ["O", 0.7644, 0.9122, 0.8846], ["O", 0.1537, 0.8392, 0.6274], ["La", 0.0644, 0.9195, 0.9376], ["O", 0.0234, 0.9508, 0.854], ["O", 0.5685, 0.6356, 0.8537], ["O", 0.7483, 0.7, 0.7785], ["O", 0.8377, 0.1717, 0.6263], ["La", 0.0449, 0.7652, 0.7338], ["O", 0.4929, 0.8164, 0.9102], ["La", 0.2726, 0.9842, 0.859], ["La", 0.976, 0.1427, 0.8714], ["O", 0.5983, 0.2941, 0.7431], ["O", 0.1622, 0.33, 0.9657], ["Be", 0.4803, 0.1426, 0.6381], ["La", 0.3893, 0.4132, 0.874], ["La", 0.9896, 0.8941, 0.661], ["La", 0.4642, 0.1759, 0.9301], ["O", 0.5005, 0.4894, 0.6268], ["La", 0.8102, 0.7141, 0.8712], ["La", 0.2649, 0.7342, 0.9288], ["La", 0.7669, 0.4551, 0.6613], ["O", 0.1579, 0.8465, 0.6919], ["O", 0.9801, 0.0737, 0.7877], ["O", 0.6515, 0.3284, 0.9644], ["O", 0.8332, 0.6689, 0.6304], ["La", 0.825, 0.3004, 0.7332], ["O", 0.6645, 0.8509, 0.6261], ["O", 0.9018, 0.311, 0.8489], ["O", 0.583, 0.4976, 0.6856], ["O", 0.1684, 0.8227, 0.9651], ["O", 0.997, 0.1508, 0.9191], ["O", 0.2496, 0.0511, 0.7452], ["La", 0.058, 0.562, 0.8566], ["O", 0.9153, 0.642, 0.8363], ["O", 0.0686, 0.3452, 0.7452], ["O", 0.9217, 0.8896, 0.7228], ["La", 0.3563, 0.3, 0.6623], ["O", 0.0048, 0.025, 0.6252], ["La", 0.7185, 0.9874, 0.7755], ["La", 0.5176, 0.568, 0.8019], ["La", 0.3293, 0.795, 0.7949], ["O", 0.5021, 0.0038, 0.9619], ["O", 0.4325, 0.476, 0.7538], ["La", 0.6517, 0.5287, 0.7338], ["O", 0.5019, 0.993, 0.7644], ["O", 0.5203, 0.3504, 0.8181], ["O", 0.8353, 0.6764, 0.961], ["O", 0.2542, 0.5069, 0.6835], ["O", 0.4592, 0.4734, 0.9654], ["O", 0.6879, 0.2202, 0.9052], ["Be", 0.3038, 0.4612, 0.9517], ["La", 0.5408, 0.8476, 0.8594], ["O", 0.3472, 0.1572, 0.6251], ["La", 0.538, 0.673, 0.6597], ["La", 0.8357, 0.4695, 0.9322], ["O", 0.2968, 0.1366, 0.9647]]}, "definitions": "The barrier for holes is the channel's valence edge less the insulator's, and that for electrons is the insulator's conduction edge less the channel's. By our own rule, the glass's valence edge passes over one filled level for every 20 anions, which in oxides usually puts it 0.2 to 0.7 eV under the highest, and with nitrogen can put it further. Its conduction edge passes over up to as many empty levels that are spread over fewer than ten atoms.", "run_times": ["r²SCAN and HSE06 on the channel's crystal (8 atoms): 8 s on 16 vCPUs (Intel Xeon).", "melt, quench and vibrations of the glass with PET-MAD, 6 runs (93 atoms): 639 to 1,946 s each on 4 vCPUs (AMD EPYC, Intel Xeon).", "r²SCAN relaxation of the glass in the DFT code, 6 runs (93 atoms): 213 to 962 s each on 16 vCPUs (AMD EPYC).", "levels of the glass in the DFT code, once with HSE06 and twice with dielectric-dependent PBE0, 6 runs (93 atoms): 287 to 859 s each on 16 vCPUs (AMD EPYC, Intel Xeon).", "melt and quench of the insulator on the channel with PET-MAD, 10 runs (268 atoms): 669 to 3,653 s each on 16 vCPUs (AMD EPYC, Intel Xeon).", "r²SCAN relaxation of the stack in the DFT code, 10 runs (364 atoms): 246 to 548 s each on 16 vCPUs (AMD EPYC, Intel Xeon)."]}